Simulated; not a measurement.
{"formula": "Ag2RhV2S6", "space_group": "P-1", "property": "magnetic ordering temperature, exchange couplings and magnons", "method": {"name": "r²SCAN linear response, with a classical Monte Carlo", "program": "The DFT code and UppASD 6.0.2"}, "notes": ["These values belong to the calculated collinear order, which may well not be the real one, and another order would have others.", "The spins are turned slightly, with all the electrons free to relax, and the energy is mapped on E = −Σ J e·e over pairs of unit vectors, so a positive J favours parallel spins.", "The model leaves out anisotropy, which can hold a collinear order against a small gain.", "The Curie–Weiss temperature is much rougher than an ordering temperature, and can have the wrong sign where couplings compete.", "A coupling's neighbours are the number of such pairs that an atom of its first site has, on average.", "With the same couplings, quantum spins S would have mean-field and Curie–Weiss temperatures (S + 1)/S times as large as these classical ones.", "The remaining notes are on the crystal's structure and ground state.", "r²SCAN can choose the wrong magnetic order, or give one to a crystal that really has none."], "caution": "Some of these results are doubtful; see the notes after them.", "values": {"neel_temperature_K": null, "mean_field_temperature_K": null, "curie_weiss_temperature_K": 349, "model_keeps_the_order": false, "magnon_bandwidth_meV": null, "mean_spins_with_what_they_induce_μB": {"V": 1.47}, "chief_couplings": [{"pair": "V–V", "distance_Å": 2.98, "neighbours": 1, "spins": "parallel", "J_meV": 76.3}, {"pair": "V–V", "distance_Å": 3.57, "neighbours": 1, "spins": "parallel", "J_meV": 11.4}, {"pair": "V–V", "distance_Å": 3.81, "neighbours": 1, "spins": "opposed", "J_meV": 0.0}, {"pair": "V–V", "distance_Å": 5.86, "neighbours": 2, "spins": "opposed", "J_meV": 1.6}, {"pair": "V–V", "distance_Å": 6.12, "neighbours": 1, "spins": "opposed", "J_meV": 1.1}, {"pair": "V–V", "distance_Å": 6.12, "neighbours": 2, "spins": "parallel", "J_meV": 0.6}, {"pair": "V–V", "distance_Å": 7.0, "neighbours": 1, "spins": "opposed", "J_meV": -3.2}, {"pair": "V–V", "distance_Å": 7.41, "neighbours": 1, "spins": "opposed", "J_meV": -0.5}, {"pair": "V–V", "distance_Å": 7.41, "neighbours": 2, "spins": "opposed", "J_meV": 0.1}]}, "structure": {"cell": {"a": 5.783, "b": 5.862, "c": 7.416, "alpha": 77.59, "beta": 86.8, "gamma": 63.38}, "sites": [["Ag", "2i", 0.3134, 0.844, 0.5082], ["Rh", "1a", 0, 0, 0], ["V", "2i", 0.2836, 0.3341, 0.9956], ["S", "2i", 0.0298, 0.6026, 0.2047], ["S", "2i", 0.3247, 0.7204, 0.8338], ["S", "2i", 0.3578, 0.9326, 0.1849]], "relaxed_in": "r²SCAN", "starting_structure": "a calculated one from the Alexandria database"}, "ground_state": {"method": "r²SCAN", "program": "dft", "energy_above_hull_meV_per_atom": 21, "magnetic_order": "antiferromagnetic", "kind_of_order_is_decided_in_this_method": null}, "notes_on_the_results": {"notes": ["The state that began with all its spins parallel lies 96 meV per spin above this order in r²SCAN, which is far more than in the model. So its spins don't follow the model, and none of these values can be relied on.", "In this calculation it is an insulator.", "All of one atom's couplings add up to: V +88.3 meV. In such a sum each counts as positive where it favours this order. The model fades them out between 7 and 14 Å, and each sum is of the faded ones, though the chief couplings are given whole. In the model, parallel spins lie 0.98 meV per spin below this order, with the structure held.", "Cooled in UppASD, the model ends in another collinear order, 1.3 meV per spin below this order. That gain is 2.8% of the cooled state's energy. In that state the V–V pairs at 5.86 Å that are opposed in this order have a mean cosine of +1.00, and the V–V pairs at 7.00 Å that are opposed in this order have a mean cosine of +1.00.", "In a classical Monte Carlo (UppASD) the cooled state orders at 44 K, against 352 K in mean field. Since that state isn't the collinear order that was calculated, neither of its temperatures is given as a value. Couplings from small turns may not hold so far from the calculated order, so they suggest only that turning some spins would lower it. In one direction its order has next to no stiffness, since its layers or chains are hardly coupled or since couplings cancel, and a lone layer or chain of such spins never quite orders. So the Monte Carlo's figure is only an estimate: the temperature at which the order spreads across the finite sample that was simulated, or across one of its layers. Whether and where the real crystal orders would depend on its anisotropy and on quantum fluctuations, which are left out.", "The response is on a k-mesh of 72 points, with a smearing of 0.05 eV.", "The remaining notes are on the crystal's structure and ground state.", "Whether the kind of order is decided isn't given, since it didn't pass our checks.", "The crystal's relaxation began in space group C2/m with 11 atoms in the primitive cell, and didn't keep that symmetry.", "Against the structure on which the magnetic orders were first compared, the lowest one's relaxation strains the crystal by up to 4.3% and shifts atoms by up to 0.15 Å.", "Without a U, the gap in r²SCAN of a compound with moments on an open d shell can be several times too narrow."]}, "run_times": {"this_property": ["r²SCAN single point (22 atoms, 45 k-points, spin-polarised, light settings): 13 s on 16 vCPUs (AMD EPYC).", "r²SCAN single point with exchange couplings (22 atoms, 72 k-points, spin-polarised): 4.8 min on 16 vCPUs (Intel Xeon).", "UppASD, classical Heisenberg Monte Carlo temperature scan with the model's ground state (4 spins and 192 couplings per cell, supercells of some thousands of spins): 2.8 min on 2 vCPUs (AMD EPYC).", "Together these used 85 vCPU-minutes."]}}